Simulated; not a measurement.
{"what": "Modifying a surface, as before an etch: added Cl, on bare Au(111)", "coverage": "18 Cl atoms in the cell, which is 20.6 per nm², or 3/2 for each (1×1) cell of the unreconstructed face", "series": "The coverage changes, through 1, 3, 4, 6, 9, 12 and 18 in the cell.", "method": "Plane-wave PAW DFT in our DFT code, with a smooth cutoff centred on 570 eV, a shifted 4×4 mesh, a dipole correction, and Gaussian smearing of 0.2 eV, extrapolated to zero. Slabs and gases were relaxed in r²SCAN+rVV10. RPBE and rev-vdW-DF2 are single points on the r²SCAN+rVV10 structures and lattice, and of those only rev-vdW-DF2 has dispersion. The cell keeps the untreated lattice, so a modified layer can be strained. Energies have no zero-point, thermal or spin–orbit terms, and none is a barrier. Each slab's energy had a search for lower electronic states, spin-polarised ones included. Each gas is the lowest of a few shapes, in each functional's own lowest spin, which needn't be the measured ground state.", "starting_surface": "Au₆₀, over 87.4 Å². The slab was cut from the bulk crystal, with 5 atomic layers. The lowest 2 are held at the bulk's places. It lacks any reconstruction that needs a larger cell or another number of atoms, which the real clean face can have.", "search": "Basin hopping with short anneals, on the learned potentials PET-MAD-XS and PET-MAD-S (1.6), which have no spin, tried 18,753 structures, with the added atoms on the surface, in its bonds and beneath it. From the lowest, 400 more were tried on another learned potential. In at least one round the lowest there didn't count, as part of its layer had come off or stood too high. The lowest structures on like materials, at a lower coverage (repeated at other sites) and with other added elements were also tried here, first on a learned potential. The surface's own atoms could move, but none was added or lost. A structure didn't count if a molecule had come off, if two like added atoms had bonded, if one lay among the held atoms, or if it stood over 6 Å above the starting top. As that limit had refused lower structures here, a last search of 7,766 more, and then on the other potential, allowed 9 Å. DFT calculated 24 of them and relaxed 11, with PET-MAD-S choosing the optimiser's steps. DFT ranked them without spin, apart from the few that had a search for lower states. The lowest in this cell needn't be the real surface's form, nor one that it can reach.", "known_errors": "This kind's check against measurements passed for structures, and missed for energies and levels. In r²SCAN+rVV10, 25 bond lengths of adatoms on metals, Si and Ge were off by a mean 1.3% (0.03 Å), and the commonest site was right in all 30 layers, though for I on Ni(100) the lowest structure was a rebuilt one, and not the measured overlayer. It overbound H, O, Cl and I on metals by a mean 12% of the bond to the free atom (0.41 eV in 14 cases, against a mark of 8%), and by 28% in the four with a halogen. On those 14, rev-vdW-DF2 erred by 12% and RPBE by 5%. They take the lowest calculated coverage, which can be below the measured one. In r²SCAN+rVV10, eight changes of a work function, ionisation energy or electron affinity were off by a mean 38% (0.51 eV, against a mark of 25%), and 11 of 12 measured signs were right. The largest error was 87% (2.6 eV), for O on diamond, where the search found a rebuilt layer that the real surface needn't have. Against nine measured enthalpies of reactions among main-group gases, the bare electronic energies were off by a mean 2% (0.16 eV) in r²SCAN+rVV10, 8% in RPBE, 5% in rev-vdW-DF2 and 2% in HSE06. Against four of tungsten's fluorides, which also lack spin–orbit coupling, r²SCAN+rVV10 overbound by a mean 7% (0.9 eV). Removal energies haven't been checked against measurements, and aren't etch rates. They can jump by several eV between coverages, with how well the hole heals. Of about 1,600 whose remaining atoms another calculation also reached, a fifth were over 10% lower with the rest in its lowest known form. RPBE's removal energies can be far below the others'. In one test each on Si, TiN and HfO₂, relaxing the slabs in RPBE at its own volume raised them by 1, 5 and 19% (up to 0.65 eV), which closed under a fifth of that difference. A second search, twice as hard and from another seed, ended over 0.05 eV a cell above or below the first in 3 of 78 plain overlayers, and in 33 of 76 rebuilt layers. Those 33 differed by a median 3% of the mean reaction energy (0.04 eV), and four by over 10%. On the same structures and one k-point, VASP differed from our DFT code by a mean 0.7% in both 173 reaction energies (0.01 eV) and 100 removal energies (0.03 eV). Lower structures can still have been missed. A rebuilt layer's shift of levels depends on the structure that its search ended in, which all the methods share. In 76 such layers a second search moved it by a mean 22% (0.24 eV) in r²SCAN+rVV10, and by up to 2 eV, with a change of sign. It moved 78 plain overlayers' shifts by a mean 4%, and seven of those by 0.05 to 0.5 eV.", "lowest_structure_in_r²SCAN+rVV10": "Back bonds broken in the cell: 45. Added atoms that lie beneath a neighbour: 6. Atoms other than H, N, O, S and halogens that lie over 1.2 Å from the starting places that they best match: 6 Au (up to 6.5 Å; 6 lifted by over 1.5 Å, and at most 6.1). New bonds among the surface's own atoms: 1 Au–Au.", "reaction_energies_eV (negative is downhill)": [{"reaction": "1/2 Cl₂(g) → Cl(surface)", "mean_from_the_starting_surface": {"r²SCAN+rVV10": -0.77, "RPBE": -0.38, "rev-vdW-DF2": -0.65}, "methods_on_its_sign": "they agree", "mean_from_12_to_18_in_the_cell": {"r²SCAN+rVV10": -0.53, "RPBE": -0.44, "rev-vdW-DF2": -0.48}}, {"reaction": "Cl(g) → Cl(surface)", "mean_from_the_starting_surface": {"r²SCAN+rVV10": -2.08, "RPBE": -1.67, "rev-vdW-DF2": -2.06}, "methods_on_its_sign": "they agree"}, {"reaction": "HCl(g) → Cl(surface) + 1/2 H₂(g)", "mean_from_the_starting_surface": {"r²SCAN+rVV10": 0.19, "RPBE": 0.53, "rev-vdW-DF2": 0.21}, "methods_on_its_sign": "they agree"}], "taking_off_an_atom": {"about": "The energy to take one atom of the surface into the gas, alone or with ligands from within 5 Å. PET-MAD-S ranked up to 12 unlike atoms that have enough within that reach, mostly with only their own and the nearest others, and DFT relaxed what the easiest of those left behind. That had no further search, so each value is an upper bound on its reaction's energy in this cell. A lone atom was taken from a modified site. Bonds and moves are net changes, since a like atom can drop into the hole. Only these products were tried.", "from_this_surface": [{"leaves_as": "AuCl₂(g)", "its_unpaired_electrons_in_r²SCAN+rVV10": 1, "energy_eV": {"r²SCAN+rVV10": 1.68, "RPBE": -0.12, "rev-vdW-DF2": 1.36}, "methods_on_the_sign": "they disagree, though the two with dispersion agree", "bonds_cut": {"Au–Cl": 2}, "net_bonds_gained_by_the_rest": {"Au–Cl": 1}, "its_ligands": "It had 2 of its 2 ligands already.", "atoms_tried": 6, "largest_move_of_the_rest_Å": 1.4, "doubts": ["Some of these results are doubtful; see the notes after them."], "notes_on_the_results": {"doubts": ["It's magnetic in r²SCAN+rVV10 (0.6 μB over all atoms) but hardly or not at all in RPBE, so that may be r²SCAN's known excess of magnetism."]}}, {"leaves_as": "AuCl(g)", "its_unpaired_electrons_in_r²SCAN+rVV10": 0, "energy_eV": {"r²SCAN+rVV10": 2.59, "RPBE": 1.14, "rev-vdW-DF2": 2.2}, "methods_on_the_sign": "they agree", "bonds_cut": {"Au–Au": 1, "Au–Cl": 2}, "its_ligands": "It had 1 of its 1 ligand already.", "atoms_tried": 6, "largest_move_of_the_rest_Å": 4.18}, {"leaves_as": "AuCl₃(g)", "its_unpaired_electrons_in_r²SCAN+rVV10": 0, "energy_eV": {"r²SCAN+rVV10": 2.55, "RPBE": 0.23, "rev-vdW-DF2": 2.16}, "methods_on_the_sign": "they agree", "bonds_cut": {"Au–Au": 1, "Au–Cl": 3}, "net_bonds_gained_by_the_rest": {"Au–Cl": 1}, "its_ligands": "It had 3 of its 3 ligands already.", "atoms_tried": 6, "largest_move_of_the_rest_Å": 2.68, "with_the_rest_in_its_lowest_known_form": {"about": "Another calculation reached a lower structure of the remaining atoms, by taking AuCl₃ off the surface with added Cl (18 in the cell), in another structure of that surface. Getting there from this one may take several hops, which weren't calculated.", "energy_eV": {"r²SCAN+rVV10": 2.22, "RPBE": 1.19, "rev-vdW-DF2": 1.95}}}], "from_the_starting_surface": [{"leaves_as": "Au(g)", "its_unpaired_electrons_in_r²SCAN+rVV10": 1, "energy_eV": {"r²SCAN+rVV10": 4.62, "RPBE": 3.02, "rev-vdW-DF2": 4.09}, "methods_on_the_sign": "they agree", "bonds_cut": {"Au–Au": 9}, "atoms_tried": 1, "largest_move_of_the_rest_Å": 0.1}]}, "the_modified_layer": {"about": "All in r²SCAN+rVV10, as means over each group. For the surface's own atoms, two numbers are the values before and after the modification. Bonds are judged by distance. A back bond joins two of the starting surface's atoms, other than H and terminal groups, and counts as broken once it's 25% longer or another atom has gone into it. ICOHP (more negative for a stronger covalent bond, and not a bond energy) and the bond order ICOBI come from our DFT code's own, still provisional projection, and compare only between bonds of the same elements. Bader's charges are left out where their basins are in doubt. Löwdin's depend on the projection, and show only trends.", "added_atoms": [{"atoms": "8 Cl, bonded to 2 Au", "height_over_those_Å": 1.28, "Bader_charge_e": -0.36, "Löwdin_charge_e": -0.37, "Cl–Au": {"length_Å": 2.449, "range_Å": [2.3, 2.66], "ICOHP_eV": -1.85, "ICOBI": 0.29}}, {"atoms": "4 Cl, bonded to 1 Au", "height_over_those_Å": 1.18, "Bader_charge_e": -0.3, "Löwdin_charge_e": -0.3, "Cl–Au": {"length_Å": 2.267, "ICOHP_eV": -3.12, "ICOBI": 0.55}}, {"atoms": "4 Cl, bonded to 2 Au, with at least one of those over 0.6 Å above it", "height_over_those_Å": -0.93, "Bader_charge_e": -0.31, "Löwdin_charge_e": -0.29, "Cl–Au": {"length_Å": 2.378, "range_Å": [2.31, 2.53], "ICOHP_eV": -2.15, "ICOBI": 0.33}}, {"atoms": "2 Cl, bonded to 1 Au, with at least one of those over 0.6 Å above it", "height_over_those_Å": -0.95, "Bader_charge_e": -0.37, "Löwdin_charge_e": -0.38, "Cl–Au": {"length_Å": 2.291, "ICOHP_eV": -2.88, "ICOBI": 0.48}}], "lowest_and_highest_added_atom_over_the_starting_top_Å": [0.21, 7.48], "mean_distance_to_the_nearest_like_added_atom_Å": {"Cl": 3.31}, "the_surface's_atoms": [{"atoms": "5 Au, bonded to 1 Cl of the added atoms", "rise_Å": -0.03, "Bader_charge_e": [0.0, 0.16], "change_of_Löwdin_charge_e": 0.15, "back_bonds_an_atom": {"before": 10.8, "kept": 7.8, "broken": 3.0}, "kept_back_bonds": {"to": "Au", "length_Å": [2.901, 2.894], "ICOHP_eV": [-0.66, -0.71], "ICOBI": [0.094, 0.112]}}, {"atoms": "3 Au, bonded to 2 Cl of the added atoms", "rise_Å": 0.03, "Bader_charge_e": [-0.03, 0.33], "change_of_Löwdin_charge_e": 0.36, "back_bonds_an_atom": {"before": 9.0, "kept": 4.7, "broken": 4.3}, "kept_back_bonds": {"to": "Au", "length_Å": [2.91, 2.925], "ICOHP_eV": [-0.64, -0.76], "ICOBI": [0.1, 0.13]}}, {"atoms": "2 lifted Au, bonded to 2 Cl of the added atoms", "rise_Å": 3.61, "Bader_charge_e": [-0.04, 0.44], "change_of_Löwdin_charge_e": 0.42, "back_bonds_an_atom": {"before": 9.0, "kept": 2.0, "broken": 7.0, "new": {"Au": 0.5}}, "kept_back_bonds": {"to": "Au", "length_Å": [2.899, 3.135], "ICOHP_eV": [-0.75, -0.43], "ICOBI": [0.122, 0.078]}}, {"atoms": "1 lifted Au, bonded to 3 Cl of the added atoms", "rise_Å": 4.75, "Bader_charge_e": [-0.04, 0.53], "change_of_Löwdin_charge_e": 0.52, "back_bonds_an_atom": {"before": 9.0, "kept": 0.0, "broken": 9.0, "new": {"Au": 1.0}}}, {"atoms": "3 lifted Au, bonded to 4 Cl of the added atoms", "rise_Å": 5.31, "Bader_charge_e": [-0.03, 0.8], "change_of_Löwdin_charge_e": 0.85, "back_bonds_an_atom": {"before": 9.0, "kept": 0.3, "broken": 8.7}, "kept_back_bonds": {"to": "Au", "length_Å": [2.9, 2.94], "ICOHP_eV": [-0.75, -0.37], "ICOBI": [0.123, 0.061]}}], "broken_back_bonds_in_the_cell": 45}, "levels_eV": {"work_function_before_and_after": {"r²SCAN+rVV10": [5.27, 6.82], "RPBE": [4.99, 6.52], "rev-vdW-DF2": [5.44, 6.78]}, "its_change": {"r²SCAN+rVV10": 1.55, "RPBE": 1.53, "rev-vdW-DF2": 1.34}}, "other_structures": {"others_that_r²SCAN+rVV10_relaxed_to_within_0.01_to_0.2_eV_a_cell": 1, "some_with_other_sites_or_bonds (which needn't be the next lowest)": [{"r²SCAN+rVV10_energy_above_this_one_eV_a_cell": 0.1, "added_atoms": "7 Cl bonded to 1 Au; 5 Cl bonded to 2 Au, with at least one of those over 0.6 Å above it; 3 Cl bonded to 2 Au; 2 Cl bonded to 3 Au; 1 Cl bonded to 3 Au, with at least one of those over 0.6 Å above it. Broken bonds of the surface's own: 32."}, {"r²SCAN+rVV10_energy_above_this_one_eV_a_cell": 0.29, "added_atoms": "6 Cl bonded to 1 Au; 6 Cl bonded to 2 Au, with at least one of those over 0.6 Å above it; 4 Cl bonded to 2 Au; 2 Cl bonded to 3 Au. Broken bonds of the surface's own: 32."}]}, "structure": {"about": "Relaxed in r²SCAN+rVV10, in Cartesian Å, and without its 36 deepest atoms.", "cell": [[10.044, 0.0, 0.0], [-5.022, 8.698, 0.0], [0.0, 0.0, 29.0]], "added": ["Cl 3.35 2.11 18.95", "Cl 2.95 7.90 18.61", "Cl -0.95 7.61 18.54", "Cl 2.55 4.81 17.89", "Cl -1.27 4.07 17.20", "Cl 5.53 3.13 16.72", "Cl 0.23 1.26 16.56", "Cl 6.33 0.14 15.96", "Cl 5.09 6.32 15.50", "Cl 0.91 5.63 15.12", "Cl 2.41 2.72 14.72", "Cl -2.01 7.85 14.11", "Cl 8.67 0.49 13.43", "Cl 7.40 4.36 13.00", "Cl 4.69 1.73 12.43", "Cl 0.67 3.91 11.73", "Cl 1.11 7.44 11.70", "Cl 3.96 5.61 11.69"], "others": ["Au 4.81 1.08 17.56", "Au 1.95 6.77 16.92", "Au -1.76 7.57 16.39", "Au 6.94 5.18 16.23", "Au 0.56 3.40 15.88", "Au -4.25 8.41 13.79", "Au 2.69 2.76 11.91", "Au -1.21 7.01 11.40", "Au 6.39 6.04 11.39", "Au 1.65 0.16 11.28", "Au 6.69 2.76 11.22", "Au 9.15 1.36 11.22", "Au 3.35 5.75 9.17", "Au 3.35 2.85 9.16", "Au 0.85 7.21 9.12", "Au 0.84 4.37 9.11", "Au -1.67 8.69 9.09", "Au 5.84 1.38 9.08", "Au 5.81 4.31 9.07", "Au -1.66 2.92 9.07", "Au -1.75 5.75 9.05", "Au 5.79 7.30 9.05", "Au 3.30 8.67 9.04", "Au 0.83 1.51 9.01"]}, "second_code": {"method": "r²SCAN+rVV10 single points on the same structures, in our DFT code and in VASP (600 eV), in eV. Both use one k-point, so they compare the codes and aren't converged values.", "1/2 Cl₂(g) → Cl(surface)": {"our DFT code": -0.81, "VASP": -0.81}}, "run_times": ["r²SCAN+rVV10 relaxation of the starting surface in our DFT code, with other functionals' single points (60 atoms): 2,122 s on 16 vCPUs (Intel Xeon).", "r²SCAN+rVV10 relaxations of a gas in our DFT code, with other functionals' single points, 8 runs (1 to 4 atoms): 29 to 2,242 s each on 8 vCPUs (AMD EPYC, AMD EPYC 9755).", "relaxations with the treatment undone, on the learned potential PET-MAD-S (1.6): 22 s on 32 vCPUs (AMD EPYC 9755).", "r²SCAN+rVV10 relaxations of the surfaces that products leave behind, in our DFT code, with other functionals' single points, 2 runs (59 to 75 atoms): 1,053 to 10,114 s each on 32 vCPUs (AMD EPYC, AMD EPYC 9755).", "basin hopping on the learned potentials PET-MAD-XS and PET-MAD-S (1.6), 3 runs (78 atoms): 1,597 to 2,542 s each on 16 vCPUs (AMD EPYC, Intel Xeon).", "relaxations with a learned potential, and not DFT, 6 runs (78 atoms): 1 to 14 s each on one shared H100.", "r²SCAN+rVV10 relaxations of a coverage's candidates in our DFT code, with other functionals' single points, 2 runs (78 atoms): 4,373 to 6,056 s each on 32 vCPUs (AMD EPYC 9755, Intel Xeon).", "a look for atoms to remove, on the learned potential PET-MAD-S (1.6): 128 s on 32 vCPUs (AMD EPYC 9755).", "single point with r²SCAN+rVV10 in our DFT code, 2 runs (60 to 78 atoms): 122 to 220 s each on 16 vCPUs (AMD EPYC 9755, Intel Xeon)."]}